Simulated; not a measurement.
{"material": "Pt on BP(110)", "family": "semiconductors under one contact", "design": {"semiconductor": "BP", "face": "(110)", "contact": "Pt"}, "name": "Pt on BP(110)", "semiconductor": "BP", "semiconductor_face": "(110)", "contact": "Pt", "contact_structure": "fcc", "contact_space_group": "Fm-3m", "spin": "none, so any magnetic order is left out", "terminating_element": null, "segregated_element": null, "method": "Periodic cells of alternating semiconductor and contact, each with two interfaces and its own orientation of the contact, which takes the strain. The learned potential PET-MAD chose each cell's endings and arrangement. Our DFT code then relaxed all but the semiconductor's middle in r²SCAN (PAW, 480 eV). A barrier joins r²SCAN's Fermi level to the bulk's HSE06 band edges through the electrostatic potential in that middle, with spin–orbit coupling in the valence edge. It and the interface energy are means of the cell's two interfaces. The interface energy is against the bulk semiconductor and the strained contact, whose strain energy is the learned potential's, at the chemical potentials given, which are in the middle of any range that is left free, and against the pure element for any added atoms. That with no reservoir has each cell at the potentials that favour it least, of those that the two crystals allow. A relaxation has settled once its forces are under 0.12 eV/Å and the next step promises under 0.03 eV, or once they are under 0.35 eV/Å and two steps have gained under 0.03 eV.", "check_against_measurements": {"summary": "The calculated electron barriers were compared with 84 published values, for cleanly laid metals and a few silicides on 16 semiconductors, and their difference between two semiconductors under one contact was 0.42 eV off (root mean square), or 0.38 eV without two partly finished cases. Diamond, SiC, GaN and ZnO were then set aside, as their barriers had been 0.6 to 1.2 eV off in separate checks of changing the contact, and on the other eleven it was 0.30 eV off, against 0.58 eV for predicting none, with barriers that were 0.16 eV too low on average, and nearly 0.4 eV on ZnS, ZnTe and CdTe. The difference between two contacts on one III–V crystal was worse than predicting none, and so was that between two nitrides or other such compounds on Si or Ge. On Ge, counting a later comparison, six of the seven contacts that were calculated under 0.35 eV measure 0.49 to 0.60. The ordered alloys, InAs, GaSb, AlSb, AlP, BP, BAs, BeTe, CdSe, the polar faces of CdS, compound contacts on any of these but Si and Ge, hole barriers, interface energies and the effect of changing the face are unchecked.", "properties": {"electron barrier": {"bar": "missed, with an error in a change of 0.42 eV, against a bar of 0.40 and 1.50 for predicting no change, once two partly finished cases are counted", "least_change_taken_as_resolved": "0.45 eV"}}, "failed": {"a barrier's change between two contacts on one III–V crystal": "an error in a change of 0.22 eV, against a bar of 0.40 and 0.17 for predicting no change", "a barrier's change between two nitrides or other such compounds on Si or Ge": "an error in a change of 0.36 eV, against a bar of 0.40 and 0.26 for predicting no change"}}, "notes": ["every interface is clean and at 0 K; the search lets the outer 3 to 4 Å of each crystal mix, which for a reactive metal can take up most or all of the contact, as that may be only 11 Å thick", "the search is short and can miss the lowest arrangement, and the barriers have no image lowering or band bending", "the k-mesh is shifted to leave out the zone's centre, so states at a band's very edge aren't sampled; a negative barrier means that the Fermi level lies in the band, and its size is rough", "VASP supplied the band edges' small steps from the k-mesh to the true extrema, and the spin–orbit shift"], "caution": "Some of these results are doubtful; see the notes after them.", "electron_barrier_eV": 1.24, "hole_barrier_eV": 0.7, "hse06_band_gap_eV": 1.95, "interface_energy_J_per_m2": -0.01, "interface_energy_with_no_reservoir_J_per_m2": 0.7, "values_are": "means over the cells", "cells_without_a_result": 0, "barrier_standard_error_eV": 0.19, "barrier_standard_error_is": "from the difference between a cell's two interfaces", "chemical_potentials_against_the_elements_eV": {"B": -0.48, "P": -0.48, "Pt": 0.0}, "cells": [{"contact_face": "(110)", "contact_strains_percent": [-0.4, -0.4], "area_angstrom2": 43.6, "formula": "B36P44Pt37", "electron_barrier_eV": 1.24, "hole_barrier_eV": 0.7, "interface_energy_J_per_m2": -0.01, "rough_electron_barriers_at_the_semiconductors_upper_and_lower_faces_from_the_field_in_its_middle_eV": [1.06, 1.43], "k_mesh": [6, 4, 1], "largest_force_eV_per_angstrom": 0.061, "relaxation_settled": true, "thickest_mixed_layer_angstrom": 2.2, "contact_atoms": 37, "contact_atoms_over_3.6_angstrom_from_the_semiconductors": 17, "structure_from_the_learned_potential": {"lattice_angstrom": [[3.205, 4.532, 0.0], [-6.409, 4.532, 0.0], [-0.483, 3.672, 35.951]], "species": ["Pt", "Pt", "Pt", "Pt", "Pt", "Pt", "Pt", "Pt", "Pt", "Pt", "P", "Pt", "Pt", "P", "P", "Pt", "P", "P", "B", "B", "P", "B", "B", "P", "P", "P", "B", "B", "B", "P", "B", "P", "B", "P", "B", "P", "B", "P", "B", "P", "B", "P", "B", "P", "B", "P", "B", "P", "B", "P", "B", "P", "B", "P", "B", "P", "B", "P", "B", "P", "B", "P", "B", "P", "B", "P", "B", "P", "B", "P", "B", "P", "B", "P", "B", "P", "B", "P", "B", "P", "P", "B", "P", "B", "P", "P", "B", "B", "P", "P", "P", "Pt", "Pt", "Pt", "Pt", "Pt", "P", "P", "Pt", "Pt", "Pt", "Pt", "Pt", "Pt", "Pt", "Pt", "Pt", "Pt", "Pt", "Pt", "Pt", "Pt", "Pt", "Pt", "Pt", "Pt", "Pt"], "cartesian_positions_angstrom": [[1.998, 2.813, -14.967], [-1.155, 5.057, -14.888], [-2.757, 2.784, -14.902], [-5.994, 5.069, -14.899], [-2.033, 7.299, -13.604], [-0.398, 2.799, -13.528], [-3.54, 4.963, -13.533], [1.223, 5.04, -13.446], [-4.503, 7.115, -12.265], [-2.548, 2.856, -11.974], [-1.568, 7.102, -11.445], [0.078, 4.216, -11.014], [-6.21, 4.442, -10.912], [-1.64, 1.335, -10.531], [-4.534, 5.887, -10.4], [-2.344, 5.181, -10.371], [-0.022, 3.384, -8.873], [-3.172, 3.417, -8.841], [-1.65, 6.773, -8.829], [-1.618, 2.241, -8.793], [-3.182, 7.97, -8.796], [1.614, 2.328, -8.77], [-0.006, 4.527, -7.251], [-1.603, 5.657, -7.228], [1.598, 5.652, -7.218], [-4.784, 5.684, -7.204], [0.018, 0.042, -7.212], [-3.208, 4.513, -7.199], [-1.597, 6.792, -5.611], [-3.206, 3.395, -5.603], [1.608, 2.276, -5.604], [-3.194, 7.936, -5.618], [-1.608, 2.26, -5.612], [-0.005, 3.397, -5.627], [-3.205, 4.532, -4.006], [-1.602, 5.665, -4.006], [0.0, 0.0, -4.006], [-4.807, 5.665, -4.006], [0.0, 4.532, -4.006], [-1.602, 1.133, -4.006], [-1.602, 6.798, -2.403], [-3.205, 3.399, -2.403], [1.602, 2.266, -2.403], [-3.205, 7.931, -2.403], [-1.602, 2.266, -2.403], [0.0, 3.399, -2.403], [-3.205, 4.532, -0.801], [-1.602, 5.665, -0.801], [0.0, 0.0, -0.801], [-4.807, 5.665, -0.801], [0.0, 4.532, -0.801], [-1.602, 1.133, -0.801], [-1.602, 6.798, 0.801], [-3.205, 3.399, 0.801], [1.602, 2.266, 0.801], [-3.205, 7.931, 0.801], [-1.602, 2.266, 0.801], [0.0, 3.399, 0.801], [-3.205, 4.532, 2.403], [-1.602, 5.665, 2.403], [0.0, 0.0, 2.403], [-4.807, 5.665, 2.403], [0.0, 4.532, 2.403], [-1.602, 1.133, 2.403], [-1.602, 6.798, 4.006], [-3.205, 3.399, 4.006], [1.602, 2.266, 4.006], [-3.205, 7.931, 4.006], [-1.602, 2.266, 4.006], [0.0, 3.399, 4.006], [-3.213, 4.534, 5.609], [-1.603, 5.657, 5.61], [-0.005, -0.012, 5.614], [-4.818, 5.661, 5.621], [0.007, 4.536, 5.613], [-1.596, 1.136, 5.604], [-1.599, 2.306, 7.175], [-3.208, 3.386, 7.2], [-1.61, 6.79, 7.213], [-3.22, 7.895, 7.221], [0.003, 3.412, 7.231], [1.592, 2.255, 7.24], [-1.575, 1.176, 8.739], [3.165, 4.53, 8.748], [-4.825, 5.581, 8.815], [-1.629, 5.655, 8.817], [-3.207, 4.478, 8.812], [0.034, 4.59, 8.817], [-3.149, 3.509, 10.537], [0.41, 3.679, 10.525], [-1.87, 6.858, 10.72], [-3.504, 8.488, 10.808], [-1.412, 2.07, 10.88], [-5.07, 6.211, 11.016], [-2.827, 5.144, 12.116], [-0.332, 4.107, 12.622], [-2.108, 1.396, 13.067], [-4.729, 4.279, 13.204], [2.476, 4.126, 13.627], [0.908, 1.894, 13.76], [-1.042, 6.534, 13.815], [-1.648, 1.975, 15.216], [-3.261, 6.479, 15.359], [-0.068, 4.202, 15.296], [-4.808, 4.199, 15.45], [-2.427, 4.184, 16.698], [0.718, 1.946, 16.71], [-0.865, 6.451, 16.74], [2.328, 4.199, 16.773], [-1.67, 1.933, 18.121], [-4.858, 4.202, 18.179], [-0.074, 4.198, 18.133], [-3.26, 6.452, 18.183], [2.34, 4.211, 19.613], [-0.852, 6.469, 19.593], [0.748, 1.942, 19.579], [-2.457, 4.212, 19.616]]}, "structure_relaxed_in_r2scan": {"lattice_angstrom": [[3.205, 4.532, 0.0], [-6.409, 4.532, 0.0], [-0.569, 3.678, 35.802]], "species": ["Pt", "Pt", "Pt", "Pt", "Pt", "Pt", "Pt", "Pt", "Pt", "Pt", "P", "Pt", "Pt", "P", "P", "Pt", "P", "P", "B", "B", "P", "B", "B", "P", "P", "P", "B", "B", "B", "P", "B", "P", "B", "P", "B", "P", "B", "P", "B", "P", "B", "P", "B", "P", "B", "P", "B", "P", "B", "P", "B", "P", "B", "P", "B", "P", "B", "P", "B", "P", "B", "P", "B", "P", "B", "P", "B", "P", "B", "P", "B", "P", "B", "P", "B", "P", "B", "P", "B", "P", "P", "B", "P", "B", "P", "P", "B", "B", "P", "P", "P", "Pt", "Pt", "Pt", "Pt", "Pt", "P", "P", "Pt", "Pt", "Pt", "Pt", "Pt", "Pt", "Pt", "Pt", "Pt", "Pt", "Pt", "Pt", "Pt", "Pt", "Pt", "Pt", "Pt", "Pt", "Pt"], "cartesian_positions_angstrom": [[2.07, 2.828, -14.968], [-1.102, 5.066, -14.83], [-2.723, 2.776, -14.912], [-5.93, 5.092, -14.828], [-1.983, 7.305, -13.6], [-0.373, 2.838, -13.539], [-3.477, 4.985, -13.522], [1.34, 5.006, -13.432], [-4.52, 7.066, -12.257], [-2.573, 2.79, -12.048], [-1.568, 7.101, -11.421], [0.054, 4.201, -11.019], [-6.218, 4.433, -10.914], [-1.681, 1.316, -10.529], [-4.54, 5.876, -10.382], [-2.361, 5.174, -10.35], [-0.034, 3.386, -8.867], [-3.176, 3.411, -8.826], [-1.664, 6.778, -8.818], [-1.634, 2.237, -8.791], [-3.184, 7.974, -8.791], [1.608, 2.345, -8.765], [-0.015, 4.528, -7.244], [-1.609, 5.654, -7.213], [1.589, 5.653, -7.207], [-4.79, 5.686, -7.192], [0.011, 0.044, -7.212], [-3.216, 4.513, -7.191], [-1.603, 6.793, -5.607], [-3.209, 3.395, -5.598], [1.606, 2.277, -5.602], [-3.196, 7.935, -5.615], [-1.61, 2.261, -5.608], [-0.006, 3.397, -5.625], [-3.205, 4.532, -4.006], [-1.602, 5.665, -4.006], [0.0, 0.0, -4.006], [-4.807, 5.665, -4.006], [0.0, 4.532, -4.006], [-1.602, 1.133, -4.006], [-1.602, 6.798, -2.403], [-3.205, 3.399, -2.403], [1.602, 2.266, -2.403], [-3.205, 7.931, -2.403], [-1.602, 2.266, -2.403], [0.0, 3.399, -2.403], [-3.205, 4.532, -0.801], [-1.602, 5.665, -0.801], [0.0, 0.0, -0.801], [-4.807, 5.665, -0.801], [0.0, 4.532, -0.801], [-1.602, 1.133, -0.801], [-1.602, 6.798, 0.801], [-3.205, 3.399, 0.801], [1.602, 2.266, 0.801], [-3.205, 7.931, 0.801], [-1.602, 2.266, 0.801], [0.0, 3.399, 0.801], [-3.205, 4.532, 2.403], [-1.602, 5.665, 2.403], [0.0, 0.0, 2.403], [-4.807, 5.665, 2.403], [0.0, 4.532, 2.403], [-1.602, 1.133, 2.403], [-1.602, 6.798, 4.006], [-3.205, 3.399, 4.006], [1.602, 2.266, 4.006], [-3.205, 7.931, 4.006], [-1.602, 2.266, 4.006], [0.0, 3.399, 4.006], [-3.211, 4.529, 5.609], [-1.599, 5.655, 5.612], [0.001, -0.018, 5.623], [-4.812, 5.66, 5.623], [0.014, 4.536, 5.613], [-1.588, 1.135, 5.603], [-1.585, 2.306, 7.171], [-3.198, 3.38, 7.195], [-1.601, 6.779, 7.22], [-3.211, 7.893, 7.236], [0.017, 3.416, 7.226], [1.605, 2.252, 7.242], [-1.551, 1.183, 8.734], [3.184, 4.538, 8.771], [-4.816, 5.577, 8.798], [-1.616, 5.632, 8.82], [-3.204, 4.47, 8.801], [0.064, 4.589, 8.826], [-3.146, 3.477, 10.518], [0.563, 3.725, 10.538], [-1.89, 6.808, 10.757], [-3.403, 8.552, 10.897], [-1.379, 2.106, 10.871], [-4.991, 6.242, 10.982], [-2.819, 5.07, 12.116], [-0.292, 4.095, 12.613], [-2.122, 1.518, 13.045], [-4.925, 4.29, 13.014], [2.336, 4.263, 13.769], [0.96, 1.907, 13.725], [-1.045, 6.581, 13.73], [-1.702, 2.037, 15.21], [-3.256, 6.477, 15.277], [-0.09, 4.248, 15.304], [-4.853, 4.219, 15.309], [-2.462, 4.223, 16.584], [0.71, 1.97, 16.615], [-0.903, 6.516, 16.674], [2.33, 4.226, 16.725], [-1.69, 1.973, 18.013], [-4.873, 4.246, 18.077], [-0.097, 4.23, 18.07], [-3.268, 6.488, 18.074], [2.29, 4.238, 19.517], [-0.883, 6.488, 19.501], [0.736, 1.946, 19.451], [-2.497, 4.239, 19.49]]}}], "notes_on_the_results": {"notes": ["in cell 1 the two interfaces together are rich in the semiconductor's anions, as the search could choose among a face's endings and add atoms; a real contact with fewer to draw on could have another barrier", "in its cell the two crystals have mixed, so the interface isn't abrupt: the barrier there is that of the mixed layer found, and not of the contact's own crystal and face, and the interface energy includes the heat of that reaction, as far as this thin cell and short search let it go", "the search could add or remove atoms at the chemical potentials given, as if from a reservoir, and the interface energy includes what that gained; had the two crystals been their only source, with pure elements left over, the same cells would give 0.70 J/m², or less if those elements reacted in turn"]}, "run_times": ["structure search with the learned potential PET-MAD, 2 runs (117 to 127 atoms): 681 to 709 s each on 16 vCPUs (AMD EPYC).", "r²SCAN relaxation in our DFT code (117 atoms): 99 s on 16 vCPUs (AMD EPYC).", "r²SCAN single point in our DFT code (117 atoms): 468 s on 16 vCPUs (AMD EPYC)."]}